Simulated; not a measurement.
{"formula": "Rb3AgHg2Cl8", "space_group": "P-3m1", "property": "relaxed structure and formation energy", "method": {"name": "r²SCAN+rVV10", "program": "dft"}, "notes": ["A learned potential took the relaxation's first steps, and DFT finished it. No distortion of lower symmetry was looked for, except any that an order of spins or orbitals brings, so the crystal may be unstable against one.", "The values with spin–orbit coupling rest on a further run, with no atom moved. All the others leave it out.", "The hull is built from a list of measured and predicted phases of these elements, in the same method. Most of those were relaxed by a learned potential and then loosely by DFT, which in a few left the potential's cell as it was.", "In our tests the cohesive energies of 22 transition metals missed by 0.4 eV per atom on average, and a compound carries its elements' errors in proportion.", "A label such as Rb1 counts that element's sites, in the structure's order.", "The formation energy is relative to bcc Rb, fcc Ag, solid Hg and Cl₂ molecules.", "Our list of phases has no other structure of this formula, so none was compared.", "r²SCAN+rVV10 puts Cu's and Ag's filled d levels too high, so such a compound's gap is typically 1 to 2 eV too narrow, and can close."], "structure": {"cell": {"a": 7.226, "c": 9.462}, "sites": [["Rb", "1a", 0, 0, 0], ["Rb", "2d", "1/3", "2/3", 0.406], ["Ag", "1b", 0, 0, 0.5], ["Hg", "2d", "1/3", "2/3", 0.8248], ["Cl", "2d", "1/3", "2/3", 0.077], ["Cl", "6i", 0.1614, 0.8386, 0.6823]], "relaxed_in": "r²SCAN+rVV10", "before_relaxation": {"source": "a calculated one from the Alexandria database", "space_group": "P-3m1", "cell": {"a": 7.53, "c": 9.58}, "sites": [["Rb", "1a", 0, 0, 0], ["Rb", "2d", "1/3", "2/3", 0.3981], ["Ag", "1b", 0, 0, 0.5], ["Hg", "2d", "1/3", "2/3", 0.8125], ["Cl", "2d", "1/3", "2/3", 0.0658], ["Cl", "6i", 0.1616, 0.8384, 0.679]]}}, "values": {"formation_energy_eV_per_atom": -1.418, "energy_above_hull_meV_per_atom": 60, "cohesive_energy_eV_per_atom": 2.68, "band_gap_eV": 1.75, "gap_is_direct": true, "least_direct_gap_eV": 1.75, "density_g_per_cm3": 4.07, "volume_Å3_per_atom": 30.57, "magnetic_order": "none", "formation_energy_with_spin_orbit_eV_per_atom": -1.417, "band_gap_with_spin_orbit_eV": 1.69, "least_direct_gap_with_spin_orbit_eV": 1.69, "dimensions_of_bonding": 3, "is_polar": false, "nearest_neighbours_Å": {"Hg–Cl": 2.39, "Ag–Cl": 2.66, "Rb–Cl": 3.11}, "neighbours": {"Rb1": "12 Cl (6 at 3.62 and 6 at 4.24 Å) [RbCl₁₂ icosahedron]", "Rb2": "10 Cl (1 at 3.11, 3 at 3.39 and 6 at 3.71 Å)", "Ag": "6 Cl at 2.66 Å [AgCl₆ octahedron, angles 82 to 98°]", "Hg": "4 Cl (1 at 2.39 and 3 at 2.54 Å) [HgCl₄, with angles of 94 and 122°]", "Cl1": "1 Hg at 2.39 Å and 4 Rb (1 at 3.11 and 3 at 4.24 Å)", "Cl2": "1 Hg at 2.54 Å, 1 Ag at 2.66 Å (Hg–Cl–Ag 172°) and 4 Rb (1 at 3.39, 1 at 3.62 and 2 at 3.71 Å)"}, "shortest_distances_of_other_pairs_Å": {"Rb–Hg": 3.96}, "lowest_mixture_of_other_formulas": [{"formula": "RbHgCl3", "space_group": "Pnma", "share_of_atoms": 0.595, "formation_energy_eV_per_atom": -1.474, "structure_is_by_analogy": true}, {"formula": "Rb4HgCl6", "space_group": "R-3c", "share_of_atoms": 0.262, "formation_energy_eV_per_atom": -1.927, "structure_is_by_analogy": true}, {"formula": "AgCl", "space_group": "Fm-3m", "share_of_atoms": 0.143, "formation_energy_eV_per_atom": -0.673, "structure_is_from": "the Materials Project"}], "energy_above_that_mixture_meV_per_atom": 60}, "notes_on_the_results": {"notes": ["Through its 6 Cl, Ag shares corners with 6 Hg. Through its 4 Cl, Hg shares corners with 3 Ag. That count leaves out Rb.", "No moments survive from a start with parallel spins.", "The band gap is direct, at Γ. The valence bands are as high at L, to within 0.01 eV."], "on_the_method": {"known_error": "On compounds with a large volume per atom in our tests, it missed measured formation enthalpies by 0.06 eV per atom and volumes by 1.7% on average. Its competing phases and elements may have used any of our builds. Put on one zero, their energies agreed within 0.13 meV per atom in nine of ten, but about one magnetic run in fifty ended in another state."}}, "run_times": {"relaxation_and_ground_state": ["The learned potential PET-MAD, first guess at the structure, which DFT may not use (14 atoms): 12 s on 4 vCPUs (AMD EPYC).", "r²SCAN+rVV10 single point, 3 runs (14 atoms): from 14 s (18 k-points) to 29 s (18 k-points, spin-polarised) on 4 vCPUs (Intel Xeon), summing to 64 s.", "r²SCAN+rVV10 relaxation (14 atoms, 18 k-points, 6 steps): 32 s on 4 vCPUs (Intel Xeon).", "r²SCAN+rVV10 single point with band energies (14 atoms, 36 k-points, bands at 24 k-points): 8 s on 16 vCPUs (Intel Xeon).", "r²SCAN+rVV10 single point with band energies (14 atoms, 36 k-points, bands at 8 k-points): 17 s on 4 vCPUs (Intel Xeon).", "r²SCAN+rVV10+SOC single point with band energies (14 atoms, 18 k-points, bands at 7 k-points): 12 s on 16 vCPUs (Intel Xeon).", "Together these used 14 vCPU-minutes."]}}